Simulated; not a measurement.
{"material": "amorphous Si oxynitride with 18% N", "nominal_atomic_percent": {"N": 11.65, "O": 53.07, "Si": 35.28}, "how_its_cells_were_made": "The learned potential PET-MAD-S 1.6 cooled 6 melts of about 102 atoms (starting temperature 3800 to 4500 K) at 84 to 99 K/ps, with its pressure corrected to DFT's, to 45% of their starting temperature, and then to 300 K in a few ps. VASP, in r²SCAN+rVV10 without spin, then relaxed each glass's atoms and volume at 0 K. Springs kept the hot anions from pairing. So fast a quench leaves more disorder than a real glass has, and the composition may really crystallise or unmix.", "cell": "Number 6 of 6. One cell's values scatter about the glass's.", "atoms_in_the_cell": {"N": 12, "O": 54, "Si": 36}, "structure": {"method": "A learned potential's quench, last relaxed in r²SCAN+rVV10 by our DFT code.", "cubic_cell_side_angstrom": 11.22, "positions_angstrom": {"N": [[10.46, 4.95, 3.97], [3.89, 6.47, 1.39], [5.58, 3.94, 5.73], [10.88, 7.83, 3.02], [6.94, 2.25, 3.81], [5.28, 8.59, 0.32], [7.46, 10.44, 0.07], [3.13, 3.62, 5.92], [3.86, 9.88, 2.29], [9.38, 1.09, 10.23], [1.52, 5.69, 2.77], [6.9, 8.68, 9.13]], "O": [[8.51, 6.47, 5.01], [6.07, 10.2, 6.94], [8.27, 3.87, 5.44], [4.64, 10.95, 10.96], [8.59, 10.66, 6.77], [10.18, 9.35, 5.12], [1.5, 9.71, 4.14], [6.2, 3.71, 1.61], [0.12, 5.14, 8.7], [4.01, 5.4, 3.93], [0.24, 0.56, 8.39], [0.95, 2.81, 4.57], [11.15, 9.05, 0.63], [6.63, 10.34, 2.8], [9.72, 2.5, 3.45], [2.93, 7.71, 3.65], [3.97, 2.13, 10.59], [10.78, 7.63, 7.8], [8.26, 0.93, 1.9], [4.8, 3.19, 8.29], [6.88, 7.7, 6.67], [2.01, 1.12, 6.42], [1.09, 9.77, 6.94], [4.42, 9.63, 4.58], [8.49, 4.78, 0.51], [4.15, 5.63, 7.55], [7.01, 1.6, 6.44], [9.12, 7.32, 1.06], [2.16, 4.82, 0.29], [4.37, 2.89, 3.45], [10.98, 5.54, 0.69], [8.75, 0.27, 4.34], [8.91, 5.94, 7.55], [7.17, 0.37, 8.77], [4.51, 4.65, 10.53], [6.61, 1.67, 10.76], [2.47, 3.82, 9.03], [10.86, 0.5, 5.87], [2.49, 9.45, 0.09], [3.32, 6.78, 9.88], [0.52, 3.38, 2.02], [6.55, 6.27, 1.07], [0.72, 3.23, 7.17], [5.69, 7.93, 2.92], [5.21, 1.33, 1.67], [4.56, 8.18, 7.86], [9.54, 6.5, 9.93], [2.12, 7.44, 7.7], [7.85, 5.03, 3.05], [0.29, 2.69, 9.82], [9.08, 9.65, 2.16], [0.64, 7.2, 5.09], [0.7, 0.18, 10.84], [0.85, 9.09, 9.44]], "Si": [[0.24, 6.35, 3.71], [0.23, 8.66, 4.41], [1.71, 2.69, 6.01], [0.97, 9.81, 10.87], [8.45, 1.52, 3.38], [0.99, 4.8, 1.4], [7.85, 10.59, 1.71], [6.52, 9.24, 10.57], [7.26, 4.91, 1.55], [3.57, 6.98, 8.26], [3.97, 9.73, 0.61], [3.92, 3.42, 9.65], [3.46, 5.73, 11.12], [4.41, 4.11, 7.02], [8.1, 6.76, 6.49], [9.52, 6.0, 0.23], [7.84, 0.67, 10.23], [5.39, 7.3, 1.45], [3.1, 6.3, 2.92], [8.79, 4.98, 4.34], [11.08, 3.36, 3.52], [6.07, 8.76, 7.73], [10.08, 8.48, 1.68], [6.91, 2.89, 5.44], [9.59, 10.81, 5.52], [3.02, 9.31, 3.69], [5.15, 1.25, 0.05], [4.22, 3.97, 4.62], [10.95, 1.12, 9.86], [5.32, 9.51, 3.19], [0.94, 8.5, 7.96], [0.87, 3.69, 8.72], [7.19, 0.15, 7.21], [0.79, 0.17, 6.96], [5.73, 2.52, 2.63], [10.23, 6.28, 8.51]]}}, "density": {"method": "The volume that VASP's r²SCAN+rVV10 gave after the learned potential's quench.", "known_error": "It was 4% from the measured density (root mean square) in 45 oxide glasses and dense films.", "g_per_cm3": 2.4}, "thermal_conductivity": {"method": "Calculated by the harmonic theory of Allen and Feldman, in r²SCAN+rVV10 without spin, by our plane-wave PAW DFT code. That relaxed the cell's atoms again at its volume, to 0.003 eV/Å, and found its force constants by perturbation theory, at 500 eV and Γ. They were interpolated to 4×4×4 wavevectors, with the long-ranged forces of the Born charges. A mode's diffusivity sums its couplings to the others by the heat flux, and we gave that sum's delta function a Gaussian's standard deviation of 1.5 meV, which is four spacings of the lower half of the modes. The modes have Bose–Einstein statistics, and the structure is frozen at every temperature. Anharmonicity, the long free paths of sound waves, any electrons' heat and a film's interfaces are left out.", "known_error": "It usually reads low, and it failed its check on films. For about 55 bulk oxide glasses at room temperature, it gave a median 0.8 of the measured value, and 0.65 to 1.1 for eight in ten. About a quarter of those were measured as diffusivities, which we multiplied by our own heat capacities. For 19 oxide and nitride films the median was 0.8 too, but that range was 0.5 to 1.6, and it predicted the changes between one laboratory's films no better than assuming none. In–Zn and In–Ga–Zn oxides read 0.45 to 0.75, and no oxide of Hf or Zr could be checked. Other temperatures are nearly unchecked, and the cold values can be much lower still, as Si₃N₄'s was at 100 K.", "at_300_k_w_per_m_k": 1.05, "along_x_y_and_z_at_300_k_w_per_m_k": [1.19, 1.0, 0.97], "by_temperature_w_per_m_k": {"100 K": 0.48, "150 K": 0.7, "200 K": 0.856, "250 K": 0.969, "300 K": 1.05, "400 K": 1.17, "500 K": 1.24, "600 K": 1.29}}, "dielectric_response": {"method": "Perturbation theory in r²SCAN+rVV10 by our DFT code, on a shifted 2×2×2 mesh, with the ions' part from the harmonic modes at Γ. One soft mode can dominate that part in a cell.", "known_error": "These weren't themselves checked against measurements. In 356 oxide cells both constants were a median 2% above those of a method in VASP, whose static constant erred by about 25% against measured oxides. That one was 1.6 to 1.8 times too high for five of nine films with much La or Zr, and only 0.4 to 0.6 of the four highest measured constants, those of Nb₂O₅, SrTa₂O₆, LaLuO₃ and a bismuth borate.", "electronic_dielectric_constant": 2.45, "static_dielectric_constant": 4.54, "mean_born_charges_e": {"N": -2.01, "O": -1.7, "Si": 3.22}}, "run_times": ["r²SCAN+rVV10 relaxation, perturbation theory with a field and Allen–Feldman sums in our DFT code (102 atoms): 399 s on 16 vCPUs (AMD EPYC)."]}